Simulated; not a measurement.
{"formula": "Ca7Bi3N2", "space_group": "Cmmm", "property": "optical response and colour of a metal", "method": {"name": "r²SCAN+rVV10", "program": "dft", "known_error": "In our tests on 21 metals, its reflectance near 633 nm missed the measured one by 4 percentage points in the median, but by 19 to 28 in copper, TiN and AuAl₂, and in an earlier test by 38 in VN."}, "notes": ["The spectrum is that of independent particles, without local fields or spin–orbit coupling. The free electrons' damping isn't calculated, but taken as 0.1 eV. The transitions between bands are smeared by 0.1 eV, and their lifetimes, which would smooth peaks and dips, are left out.", "A reflectance is a flat surface's at normal incidence, and the colour is that of its mirror reflection in daylight. They and ε are means over polarisations. The film is free-standing and has that mean ε, and the sunlight is AM1.5G. The sphere is far smaller than the wavelength, and a value for a range is a mean over photon energy. The dip is the lowest clear local minimum from 390 to 750 nm, and its place is only rough.", "Local fields would change ε most for light polarised perpendicular to its layers.", "The lowest plasmon is taken as the first energy at which ε₁ rises through zero with an ε₂ under 2, or under 5 if that zero is sharp. The strongest peak of energy loss can lie far higher."], "caution": "The crystal's structure or ground state is in some doubt; see the notes after the results.", "values": {"unscreened_plasma_energy_of_free_electrons_eV": 2.03, "least_unscreened_plasma_energy_over_polarisations_eV": 1.51, "polarisation_of_plasmon_and_onset": "along b", "lowest_plasmon_eV": 0.96, "interband_onset_eV": null, "width_of_clear_window_above_plasmon_eV": 0.0, "reflectance_percent": {"450 nm": 35, "550 nm": 28, "633 nm": 24, "650 nm": 24}, "permittivity_at_633_nm": {"ε1": 7.9, "ε2": 3.0}, "dip_in_reflectance": {"wavelength_nm": 700, "reflectance_percent": 23}, "interband_ε2": {"0.5 eV": 13, "0.75 eV": 3.2, "1 eV": 3.2, "1.25 eV": 5.2, "1.5 eV": 4.8, "2 eV": 3.0, "3 eV": 9.3, "5 eV": 9.2}, "colour_CIELAB": {"L*": 60, "a*": -2, "b*": -9, "C*": 9}, "sunlight_absorbed_by_an_opaque_piece_percent": 70, "daylight_through_a_10_nm_film_percent": 60, "width_of_hyperbolic_range_eV": 0.19, "absorption_of_a_small_sphere_in_water_um2_per_um3": {"400 to 700 nm": 7.2, "700 to 1350 nm": 6.4}, "mean_interband_ε2_from_800_to_2500_nm": 5.0}, "structure": {"cell": {"a": 4.89, "b": 25.258, "c": 4.792}, "sites": [["Ca", "2a", 0, 0, 0], ["Ca", "4i", 0, 0.1924, 0], ["Ca", "4i", 0, 0.4031, 0], ["Ca", "4j", 0, 0.0963, 0.5], ["Bi", "2c", 0.5, 0, 0.5], ["Bi", "4j", 0, 0.3114, 0.5], ["N", "4i", 0, 0.0971, 0]], "relaxed_in": "r²SCAN+rVV10", "starting_structure": "a calculated one from the Alexandria database"}, "ground_state": {"method": "r²SCAN+rVV10", "program": "dft", "energy_above_hull_meV_per_atom": 65, "magnetic_order": "none"}, "notes_on_the_results": {"notes": ["The free electrons' plasma energy is 2.03 eV (2.0 along a, 2.5 along b and 1.5 along c). The plasmon is given for light polarised along b, where the crystal conducts best. With the transitions between bands, the lowest plasmon lies at 0.96 eV, where that polarisation's ε₁ rises through zero and ε₂, with the free electrons' part, is 3.3. With such a loss a zero counts only if its width is under a fifth of its energy, and this one's width is 0.18 eV, which depends on the assumed damping. By axis, the lowest plasmons are: none under 8 eV (a zero at 0.65 eV is too damped) along a, 0.96 eV along b and none under 8 eV (a zero at 0.57 eV is too damped) along c.", "Up to 8 eV, the mean ε₂ of the transitions between bands has local peaks of 5.6 at 1.4 eV and 13 at 4.0 eV. For light polarised along b, the ε₂ of the transitions between bands is already over 1 at 0.3 eV, the lowest energy that is looked at, so no onset is given. It is over 1 at the plasmon, so no clear window, in which it would stay under 1, opens there.", "At 633 nm, depending on the polarisation, it reflects 23% along a, 21% along b and 30% along c, a contrast of 9 points.", "Between 0.5 and 5 eV, a small sphere of it in water absorbs with its most prominent peak at 0.88 eV, where its cross-section for each volume is 12 μm² per μm³ and ε is −3.4 + 3.2i for the polarisation that absorbs most. By 5 eV that cross-section has risen further, to 59. The sphere's plasmon needs ε₁ near −3.5 and a small ε₂.", "From 0.69 eV to 0.88 eV the crystal is hyperbolic: ε₁ is negative for one polarisation and positive for another, and in both larger in size than ε₂. The loss matters least at 0.76 eV, where ε is 3.4 + 4.5i along a, −11 + 5.2i along b and 4.4 + 2.0i along c. Its lower end is set by the positive ε₁, and just beyond it ε is 2.7 + 3.0i along c. Its upper end is set by the negative ε₁, and just beyond it ε is −3.0 + 3.2i along b.", "The remaining notes are on the crystal's structure and ground state.", "Another structure of this formula, one from Alexandria in space group I4/mmm, lies 35 meV per atom below the crystal."]}, "run_times": {"this_property": ["r²SCAN+rVV10 single point with independent-particle optics (12 atoms, 243 k-points, 181 bands, k·p interpolation between the k-points): 66 s on 16 vCPUs (Intel Xeon)."]}}